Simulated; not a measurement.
{"series": "Core levels after adsorption of TaCl5 on bare oxides", "what_changes": "the oxide", "about": "These values are gathered from the members' own records, and the series may have further members that aren't given here. A pair of members is compared in the methods that have both. The methods disagree on it if two put it in opposite orders, each by more than any stated margin, and it's otherwise too close to tell if one is within that margin. Signs are counted likewise. A percentage is null where the mean size is within the margin. Agreement between methods doesn't show that they're right.", "quantities": [{"quantity": "Ta 4f7/2 binding energy from the clean face's vacuum level, in eV", "methods_and_checks": ["Plane-wave PAW DFT in VASP 6.6.1, as the difference of total energies with and without a core hole, corrected on a surface for the hole's periodic images. Each functional takes the same structure, which r²SCAN+rVV10 in our DFT code relaxed, mostly from a learned potential's proposal. Each element's binding energies are tied to one measured line, so the functionals' agreement on their size shows little, and it's their changes between members that test them. The runs have a frozen core, and on our test molecules r²SCAN's 2p shifts of Al, Si, P and S were on average 6 to 7% larger than all-electron PySCF's, by up to 0.6 eV, and some metals' were off by as large a share or more. A small shift whose initial- and final-state parts nearly cancel can be off by a larger one. A member with unlike atoms of an element gives the sort that its note names. Unless the quantity names an element, that atom can be of another element from one member to the next, as the one that binds comes first. Outside metals each face has its own zero, its vacuum level, so a change of binding energy between faces includes that of their potentials, and spectra wouldn't show it as it stands. Members can differ in their site and coverage, and their own records have the known errors."], "members": [{"member": "bare MgO(100)", "note": "4f7/2 of Ta in TaCl5, bonded to 5 Cl, and to O of the surface; its own record has a doubt; its sort is unchecked against measurements. Its energy was slow to settle, probably as electrons drifted into a level that the hole pulls down, so every functional's value may include some or all of that transfer.", "r²SCAN": 31.28, "HSE06": 31.41, "PBEsol": 30.64}, {"member": "bare α-Al₂O₃(0001)", "note": "4f7/2 of Ta in TaCl5, bonded to 5 Cl, and to 3 O of the surface; its own record has a doubt; its sort is unchecked against measurements. Its energy was slow to settle, probably as electrons drifted into a level that the hole pulls down, so every functional's value may include some or all of that transfer. Its values, but for PBEsol's, are from a second start, which stops sooner, with less transfer of electrons, and where a transfer is real the first may be the better.", "HSE06": 32.49, "PBEsol": 31.78}, {"member": "bare anatase TiO₂(101)", "note": "4f7/2 of Ta in TaCl5, bonded to 5 Cl, and to O of the surface; its sort is unchecked against measurements", "r²SCAN": 32.25, "HSE06": 32.37, "PBEsol": 31.58}, {"member": "bare monoclinic ZrO₂(-111)", "note": "4f7/2 of Ta in TaCl5, bonded to 5 Cl, and to O of the surface; its sort is unchecked against measurements", "r²SCAN": 31.94, "HSE06": 32.03, "PBEsol": 31.31}, {"member": "bare monoclinic HfO₂(-111)", "note": "4f7/2 of Ta in TaCl5, bonded to 5 Cl, and to O of the surface; its sort is unchecked against measurements", "r²SCAN": 32.09, "HSE06": 32.16, "PBEsol": 31.45}]}, {"quantity": "shift from free TaCl5's Ta bonded to 5 Cl, in eV", "methods_and_checks": ["Plane-wave PAW DFT in VASP 6.6.1, as the difference of total energies with and without a core hole, corrected on a surface for the hole's periodic images. Each functional takes the same structure, which r²SCAN+rVV10 in our DFT code relaxed, mostly from a learned potential's proposal. Each element's binding energies are tied to one measured line, so the functionals' agreement on their size shows little, and it's their changes between members that test them. The runs have a frozen core, and on our test molecules r²SCAN's 2p shifts of Al, Si, P and S were on average 6 to 7% larger than all-electron PySCF's, by up to 0.6 eV, and some metals' were off by as large a share or more. A small shift whose initial- and final-state parts nearly cancel can be off by a larger one. A member with unlike atoms of an element gives the sort that its note names. Unless the quantity names an element, that atom can be of another element from one member to the next, as the one that binds comes first. Outside metals each face has its own zero, its vacuum level, so a change of binding energy between faces includes that of their potentials, and spectra wouldn't show it as it stands. Members can differ in their site and coverage, and their own records have the known errors."], "members": [{"member": "bare MgO(100)", "note": "4f7/2 of Ta in TaCl5, bonded to 5 Cl, and to O of the surface; counted from free TaCl5's Ta bonded to 5 Cl; its own record has a doubt; its sort is unchecked against measurements. Its energy was slow to settle, probably as electrons drifted into a level that the hole pulls down, so every functional's value may include some or all of that transfer.", "r²SCAN": -2.57, "HSE06": -2.44, "PBEsol": -2.61}, {"member": "bare α-Al₂O₃(0001)", "note": "4f7/2 of Ta in TaCl5, bonded to 5 Cl, and to 3 O of the surface; counted from free TaCl5's Ta bonded to 5 Cl; its own record has a doubt; its sort is unchecked against measurements. Its energy was slow to settle, probably as electrons drifted into a level that the hole pulls down, so every functional's value may include some or all of that transfer. Its values, but for PBEsol's, are from a second start, which stops sooner, with less transfer of electrons, and where a transfer is real the first may be the better.", "HSE06": -1.36, "PBEsol": -1.47}, {"member": "bare anatase TiO₂(101)", "note": "4f7/2 of Ta in TaCl5, bonded to 5 Cl, and to O of the surface; counted from free TaCl5's Ta bonded to 5 Cl; its sort is unchecked against measurements", "r²SCAN": -1.6, "HSE06": -1.48, "PBEsol": -1.67}, {"member": "bare monoclinic ZrO₂(-111)", "note": "4f7/2 of Ta in TaCl5, bonded to 5 Cl, and to O of the surface; counted from free TaCl5's Ta bonded to 5 Cl; its sort is unchecked against measurements", "r²SCAN": -1.91, "HSE06": -1.82, "PBEsol": -1.94}, {"member": "bare monoclinic HfO₂(-111)", "note": "4f7/2 of Ta in TaCl5, bonded to 5 Cl, and to O of the surface; counted from free TaCl5's Ta bonded to 5 Cl; its sort is unchecked against measurements", "r²SCAN": -1.76, "HSE06": -1.68, "PBEsol": -1.8}]}, {"quantity": "Cl 2p3/2 binding energy from the clean face's vacuum level, in eV", "methods_and_checks": ["Plane-wave PAW DFT in VASP 6.6.1, as the difference of total energies with and without a core hole, corrected on a surface for the hole's periodic images. Each functional takes the same structure, which r²SCAN+rVV10 in our DFT code relaxed, mostly from a learned potential's proposal. Each element's binding energies are tied to one measured line, so the functionals' agreement on their size shows little, and it's their changes between members that test them. The runs have a frozen core, and on our test molecules r²SCAN's 2p shifts of Al, Si, P and S were on average 6 to 7% larger than all-electron PySCF's, by up to 0.6 eV, and some metals' were off by as large a share or more. A small shift whose initial- and final-state parts nearly cancel can be off by a larger one. A member with unlike atoms of an element gives the sort that its note names. Unless the quantity names an element, that atom can be of another element from one member to the next, as the one that binds comes first. Outside metals each face has its own zero, its vacuum level, so a change of binding energy between faces includes that of their potentials, and spectra wouldn't show it as it stands. Members can differ in their site and coverage, and their own records have the known errors."], "members": [{"member": "bare MgO(100)", "note": "2p3/2 of Cl in TaCl5, bonded to Ta, and to Mg of the surface; its sort is unchecked against measurements", "r²SCAN": 203.62, "HSE06": 203.6, "PBEsol": 203.61}, {"member": "bare α-Al₂O₃(0001)", "note": "2p3/2 of Cl in TaCl5, bonded to Ta, and to Al of the surface; its sort is unchecked against measurements", "r²SCAN": 204.76, "HSE06": 204.79, "PBEsol": 204.76}, {"member": "bare anatase TiO₂(101)", "note": "2p3/2 of Cl in TaCl5, bonded to Ta, and to Ti of the surface; its sort is unchecked against measurements", "r²SCAN": 203.98, "HSE06": 204.06, "PBEsol": 203.95}, {"member": "bare monoclinic ZrO₂(-111)", "note": "2p3/2 of Cl in TaCl5, bonded to Ta, and to Zr of the surface; its sort is unchecked against measurements", "r²SCAN": 203.86, "HSE06": 203.91, "PBEsol": 203.88}, {"member": "bare monoclinic HfO₂(-111)", "note": "2p3/2 of Cl in TaCl5, bonded to Ta, and to Hf of the surface; its sort is unchecked against measurements", "r²SCAN": 203.98, "HSE06": 204.01, "PBEsol": 203.99}], "agreement": {"all methods": {"on_each_member's_sign": {"agree": 5, "disagree": 0}, "on_each_pair's_order": {"agree": 7, "disagree": 0, "too_close_to_tell": 3}}, "HSE06 against r²SCAN": {"on_each_member's_sign": {"agree": 5, "disagree": 0}, "on_each_pair's_order": {"agree": 8, "disagree": 0, "too_close_to_tell": 2}, "mean_difference": 0.034, "mean_absolute_difference_as_percent_of_the_mean_size": 0.0, "mean_absolute_difference_in_changes_between_members_as_percent_of_their_mean_size": 9.2}, "PBEsol against r²SCAN": {"on_each_member's_sign": {"agree": 5, "disagree": 0}, "on_each_pair's_order": {"agree": 8, "disagree": 0, "too_close_to_tell": 2}, "mean_difference": -0.002, "mean_absolute_difference_as_percent_of_the_mean_size": 0.0, "mean_absolute_difference_in_changes_between_members_as_percent_of_their_mean_size": 5.0}}}, {"quantity": "shift from free TaCl5's Cl bonded to Ta, in eV", "methods_and_checks": ["Plane-wave PAW DFT in VASP 6.6.1, as the difference of total energies with and without a core hole, corrected on a surface for the hole's periodic images. Each functional takes the same structure, which r²SCAN+rVV10 in our DFT code relaxed, mostly from a learned potential's proposal. Each element's binding energies are tied to one measured line, so the functionals' agreement on their size shows little, and it's their changes between members that test them. The runs have a frozen core, and on our test molecules r²SCAN's 2p shifts of Al, Si, P and S were on average 6 to 7% larger than all-electron PySCF's, by up to 0.6 eV, and some metals' were off by as large a share or more. A small shift whose initial- and final-state parts nearly cancel can be off by a larger one. A member with unlike atoms of an element gives the sort that its note names. Unless the quantity names an element, that atom can be of another element from one member to the next, as the one that binds comes first. Outside metals each face has its own zero, its vacuum level, so a change of binding energy between faces includes that of their potentials, and spectra wouldn't show it as it stands. Members can differ in their site and coverage, and their own records have the known errors."], "members": [{"member": "bare MgO(100)", "note": "2p3/2 of Cl in TaCl5, bonded to Ta, and to Mg of the surface; counted from free TaCl5's Cl bonded to Ta (the mean of 5 such atoms, at 205.97 eV in r²SCAN, which lie from 205.54 to 206.26); its sort is unchecked against measurements", "r²SCAN": -2.35, "HSE06": -2.4, "PBEsol": -2.36}, {"member": "bare α-Al₂O₃(0001)", "note": "2p3/2 of Cl in TaCl5, bonded to Ta, and to Al of the surface; counted from free TaCl5's Cl bonded to Ta (the mean of 5 such atoms, at 205.97 eV in r²SCAN, which lie from 205.54 to 206.26); its sort is unchecked against measurements", "r²SCAN": -1.21, "HSE06": -1.21, "PBEsol": -1.2}, {"member": "bare anatase TiO₂(101)", "note": "2p3/2 of Cl in TaCl5, bonded to Ta, and to Ti of the surface; counted from free TaCl5's Cl bonded to Ta (the mean of 5 such atoms, at 205.97 eV in r²SCAN, which lie from 205.54 to 206.26); its sort is unchecked against measurements", "r²SCAN": -1.99, "HSE06": -1.95, "PBEsol": -2.01}, {"member": "bare monoclinic ZrO₂(-111)", "note": "2p3/2 of Cl in TaCl5, bonded to Ta, and to Zr of the surface; counted from free TaCl5's Cl bonded to Ta (the mean of 5 such atoms, at 205.97 eV in r²SCAN, which lie from 205.54 to 206.26); its sort is unchecked against measurements", "r²SCAN": -2.11, "HSE06": -2.09, "PBEsol": -2.09}, {"member": "bare monoclinic HfO₂(-111)", "note": "2p3/2 of Cl in TaCl5, bonded to Ta, and to Hf of the surface; counted from free TaCl5's Cl bonded to Ta (the mean of 5 such atoms, at 205.97 eV in r²SCAN, which lie from 205.54 to 206.26); its sort is unchecked against measurements", "r²SCAN": -1.99, "HSE06": -1.99, "PBEsol": -1.98}], "agreement": {"all methods": {"on_each_member's_sign": {"agree": 5, "disagree": 0}, "on_each_pair's_order": {"agree": 7, "disagree": 0, "too_close_to_tell": 3}}, "HSE06 against r²SCAN": {"on_each_member's_sign": {"agree": 5, "disagree": 0}, "on_each_pair's_order": {"agree": 8, "disagree": 0, "too_close_to_tell": 2}, "mean_difference": 0.002, "mean_absolute_difference_as_percent_of_the_mean_size": 1.1, "mean_absolute_difference_in_changes_between_members_as_percent_of_their_mean_size": 8.3}, "PBEsol against r²SCAN": {"on_each_member's_sign": {"agree": 5, "disagree": 0}, "on_each_pair's_order": {"agree": 8, "disagree": 0, "too_close_to_tell": 2}, "mean_difference": 0.002, "mean_absolute_difference_as_percent_of_the_mean_size": 0.7, "mean_absolute_difference_in_changes_between_members_as_percent_of_their_mean_size": 4.2}}}, {"quantity": "shift from the substrate's own line, of a surface atom that the species has changed, in eV", "methods_and_checks": ["Plane-wave PAW DFT in VASP 6.6.1, as the difference of total energies with and without a core hole, corrected on a surface for the hole's periodic images. Each functional takes the same structure, which r²SCAN+rVV10 in our DFT code relaxed, mostly from a learned potential's proposal. Each element's binding energies are tied to one measured line, so the functionals' agreement on their size shows little, and it's their changes between members that test them. The runs have a frozen core, and on our test molecules r²SCAN's 2p shifts of Al, Si, P and S were on average 6 to 7% larger than all-electron PySCF's, by up to 0.6 eV, and some metals' were off by as large a share or more. A small shift whose initial- and final-state parts nearly cancel can be off by a larger one. A member with unlike atoms of an element gives the sort that its note names. Unless the quantity names an element, that atom can be of another element from one member to the next, as the one that binds comes first. Outside metals each face has its own zero, its vacuum level, so a change of binding energy between faces includes that of their potentials, and spectra wouldn't show it as it stands. Members can differ in their site and coverage, and their own records have the known errors."], "members": [{"member": "bare MgO(100)", "note": "2p3/2 of surface Mg bonded to 5 O, and to Cl of the species; its sort is unchecked against measurements", "r²SCAN": 0.84, "HSE06": 0.89, "PBEsol": 0.8}, {"member": "bare α-Al₂O₃(0001)", "note": "1s of surface O bonded to 3 Al, and to Ta of the species; its sort is unchecked against measurements", "r²SCAN": 1.01, "HSE06": 1.08, "PBEsol": 0.98}, {"member": "bare anatase TiO₂(101)", "note": "2p3/2 of surface Ti bonded to 5 O, and to Cl of the species; its own record has a doubt; its sort is unchecked against measurements. Its energy was slow to settle, probably as electrons drifted into a level that the hole pulls down, so every functional's value may include some or all of that transfer.", "HSE06": -0.13, "PBEsol": -0.11}, {"member": "bare monoclinic ZrO₂(-111)", "note": "3d5/2 of surface Zr bonded to 6 O, and to Cl of the species; its sort is unchecked against measurements", "r²SCAN": 0.08, "PBEsol": 0.05}, {"member": "bare monoclinic HfO₂(-111)", "note": "4f7/2 of surface Hf bonded to 6 O, and to Cl of the species; its sort is unchecked against measurements", "r²SCAN": 0.12, "HSE06": 0.14, "PBEsol": 0.09}]}]}